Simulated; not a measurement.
{"formula": "CoIr2Ge4", "space_group": "C2/m", "property": "relaxed structure and formation energy", "method": {"name": "r²SCAN", "program": "our DFT code", "known_error": "On alloys and other crystals with few anions or none in our tests, it missed measured formation enthalpies by 0.05 eV per atom and volumes by 1.5% on average. Its competing phases and elements may have used any of our builds. Put on one zero, their energies agreed within 0.13 meV per atom in nine of ten, but about one magnetic run in fifty ended in another state."}, "notes": ["A learned potential took the relaxation's first steps, and DFT finished it. No distortion of lower symmetry was looked for, except any that an order of spins or orbitals brings, so the crystal may be unstable against one.", "The values with spin–orbit coupling rest on a further run, with no atom moved. All the others leave it out. In our tests on six compounds, our DFT code and VASP differed by 0.01 eV per atom on average in the coupling's effect on the formation energy.", "The hull is built from a list of measured and predicted phases of these elements, in the same method. Most of those were relaxed by a learned potential and then loosely by DFT, which in a few left the potential's cell as it was.", "In our tests the cohesive energies of 22 transition metals missed by 0.4 eV per atom on average, and a compound carries its elements' errors in proportion.", "The states at the Fermi level are averaged over about 0.1 eV.", "A label such as Ge1 counts that element's sites, in the structure's order.", "The formation energy is relative to ferromagnetic fcc Co (lower in r²SCAN than its usual form), fcc Ir and diamond Ge.", "Our list of phases has no other structure of this formula, so none was compared.", "r²SCAN puts the magnetic metals Cr, Fe and Co too low in energy beside many of their compounds, so one that has been made can seem unstable, most of all where that element is among its competing phases. In our tests, the formation energies of CoSb, Co₂P, Zr₂Co, HfCo₂, FeGe, FeSi and Cr₃Si lay about 0.1 to 0.2 eV per atom above measured ones, but those of Pt's alloys with Cr or Fe (CrPt₃, FePt, FePt₃ and Fe₃Pt) lay about as far below."], "structure": {"cell": {"a": 11.805, "b": 3.487, "c": 6.154, "beta": 115.71}, "sites": [["Co", "2a", 0, 0, 0], ["Ir", "4i", 0.2549, 0, 0.3057], ["Ge", "4i", 0.1502, 0, 0.8446], ["Ge", "4i", 0.411, 0, 0.7195]], "relaxed_in": "r²SCAN", "before_relaxation": {"source": "a calculated one from the Alexandria database", "space_group": "C2/m", "cell": {"a": 11.859, "b": 3.558, "c": 6.155, "beta": 115.21}, "sites": [["Co", "2a", 0, 0, 0], ["Ir", "4i", 0.2536, 0, 0.3067], ["Ge", "4i", 0.1508, 0, 0.8422], ["Ge", "4i", 0.4116, 0, 0.7218]]}}, "values": {"formation_energy_eV_per_atom": -0.197, "energy_above_hull_meV_per_atom": 61, "cohesive_energy_eV_per_atom": 5.12, "band_gap_eV": 0.0, "states_at_fermi_level_per_eV_per_atom": 0.46, "unenhanced_sommerfeld_coefficient_mJ_per_K2_per_mol_of_atoms": 1.07, "density_g_per_cm3": 10.68, "volume_Å3_per_atom": 16.3, "magnetic_order": "none", "formation_energy_with_spin_orbit_eV_per_atom": -0.186, "band_gap_with_spin_orbit_eV": 0.0, "states_at_fermi_level_with_spin_orbit_per_eV_per_atom": 0.46, "dimensions_of_bonding": 3, "is_polar": false, "nearest_neighbours_Å": {"Co–Ge": 2.35, "Ir–Ge": 2.41}, "neighbours": {"Co": "6 Ge (2 at 2.35 and 4 at 2.36 Å) and 2 Ir at 2.77 Å", "Ir": "6 Ge at 2.41 to 2.58 Å, 1 Co at 2.77 Å and 2 Ir at 3.00 Å", "Ge1": "1 Co at 2.35 Å and 3 Ir (2 at 2.46 and 1 at 2.56 Å)", "Ge2": "2 Co at 2.36 Å and 3 Ir (1 at 2.41 and 2 at 2.58 Å)"}, "shortest_distances_of_other_pairs_Å": {"Ge–Ge": 2.89, "Co–Co": 3.49}, "lowest_mixture_of_other_formulas": [{"formula": "Ir4Ge5", "space_group": "P-4c2", "share_of_atoms": 0.643, "formation_energy_eV_per_atom": -0.355, "structure_is_from": "the Materials Project"}, {"formula": "CoGe", "space_group": "Pnma", "share_of_atoms": 0.286, "formation_energy_eV_per_atom": -0.104, "structure_is_by_analogy": true}, {"formula": "Ge", "share_of_atoms": 0.071}], "energy_above_that_mixture_meV_per_atom": 61}, "notes_on_the_results": {"notes": ["No lower state came from starting with parallel or opposed spins."]}, "run_times": {"relaxation_and_ground_state": ["The learned potential PET-OMat, first guess at the structure, which DFT may not use (7 atoms): 7 s on 4 vCPUs (AMD EPYC).", "Our DFT code, r²SCAN single point, 7 runs (7 atoms): from 11 s (300 k-points, light settings) to 19 s (288 k-points, spin-polarised, light settings) on 4 vCPUs (AMD EPYC), summing to 1.7 min.", "Our DFT code, r²SCAN single point, 6 runs: from 10 s (7 atoms, 784 k-points) to 33 s (14 atoms, 144 k-points, spin-polarised, light settings) on 16 vCPUs (AMD EPYC), summing to 1.8 min.", "Our DFT code, r²SCAN relaxation (7 atoms, 384 k-points, 7 steps): 13 s on 16 vCPUs (AMD EPYC).", "Our DFT code, r²SCAN single point with band energies (7 atoms, 432 k-points, bands at 499 k-points): 14 s on 16 vCPUs (AMD EPYC).", "Our DFT code, r²SCAN single point with density of states (7 atoms, 225 k-points, 1,800-point k-mesh for the density of states): 9 s on 16 vCPUs (AMD EPYC).", "Our DFT code, r²SCAN+SOC single point with density of states (7 atoms, 225 k-points, 1,800-point k-mesh for the density of states): 40 s on 16 vCPUs (AMD EPYC).", "Together these used 57 vCPU-minutes."]}}